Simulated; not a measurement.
{"formula": "Cs3Er(AsO4)2", "space_group": "P-3m1", "property": "band gap", "method": {"name": "HSE06, without phonons or spin–orbit coupling", "program": "our DFT code", "known_error": "In our tests on crystals other than halides to which it gave 4 to 6 eV, HSE06 missed 14 measured band gaps by 0.4 eV on average, nearly always too narrow, and 28 edges of absorption by as much, either way."}, "notes": ["Real 4f levels can lie within the gap, and absorb light below it.", "The remaining notes are on the crystal's structure and ground state.", "Er is calculated as trivalent, with its 4f electrons held in the core, so their moment and levels are left out. Its PAW file is pslibrary's, regenerated with an added f projector that was set by agreement with VASP."], "structure": {"cell": {"a": 5.942, "c": 8.617}, "sites": [["Cs", "1a", 0, 0, 0], ["Cs", "2d", "1/3", "2/3", 0.241], ["Er", "1b", 0, 0, 0.5], ["As", "2d", "1/3", "2/3", 0.7122], ["O", "2d", "1/3", "2/3", 0.9057], ["O", "6i", 0.1774, 0.8226, 0.6472]], "relaxed_in": "r²SCAN", "starting_structure": "a calculated one from the Alexandria database"}, "values": {"band_gap_eV": 5.88, "gap_type": "indirect", "valence_top_at": "A", "conduction_bottom_at": "Γ", "least_direct_gap_eV": 6.04, "least_direct_gap_at": "Γ"}, "ground_state": {"method": "r²SCAN", "program": "our DFT code", "energy_above_hull_meV_per_atom": 0, "band_gap_eV": 4.8, "magnetic_order_without_4f_moments": "none"}, "run_times": {"this_property": ["Our DFT code, HSE06 single point with band energies (14 atoms, 36 k-points, bands at 3 k-points): 95 s on 16 vCPUs (Intel Xeon)."]}}